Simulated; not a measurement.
{"formula": "Y3Al2Sn4", "space_group": "C2/m", "property": "optical response and colour of a metal", "method": {"name": "r²SCAN", "program": "dft", "known_error": "In our tests on 21 metals, its reflectance near 633 nm missed the measured one by 4 percentage points in the median, but by 19 to 28 in copper, TiN and AuAl₂, and in an earlier test by 38 in VN."}, "notes": ["The spectrum is that of independent particles, without local fields or spin–orbit coupling. The free electrons' damping isn't calculated, but taken as 0.1 eV. The transitions between bands are smeared by 0.1 eV, and their lifetimes, which would smooth peaks and dips, are left out.", "A reflectance is a flat surface's at normal incidence, and the colour is that of its mirror reflection in daylight. They and ε are means over polarisations. The film is free-standing and has that mean ε, and the sunlight is AM1.5G. The sphere is far smaller than the wavelength, and a value for a range is a mean over photon energy.", "The lowest plasmon is taken as the first energy at which ε₁ rises through zero with an ε₂ under 2, or under 5 if that zero is sharp. The strongest peak of energy loss can lie far higher. Over 8 eV ε₁ often grazes zero, so the plasmon can be many eV wide, and another zero could have counted. Its energy hasn't been tested against measurement."], "structure": {"cell": {"a": 15.922, "b": 4.502, "c": 6.961, "beta": 113.1}, "sites": [["Y", "2a", 0, 0, 0], ["Y", "4i", 0.13, 0, 0.6124], ["Al", "4i", 0.3303, 0, 0.0124], ["Sn", "4i", 0.2133, 0, 0.2441], ["Sn", "4i", 0.4896, 0, 0.6983]], "relaxed_in": "r²SCAN", "starting_structure": "a calculated one from the Alexandria database"}, "values": {"unscreened_plasma_energy_of_free_electrons_eV": 2.98, "least_unscreened_plasma_energy_over_polarisations_eV": 2.66, "polarisation_of_plasmon_and_onset": "in the direction in which the crystal conducts best", "lowest_plasmon_eV": 13.84, "interband_onset_eV": null, "reflectance_percent": {"450 nm": 55, "550 nm": 54, "633 nm": 53, "650 nm": 53}, "permittivity_at_633_nm": {"ε1": 7.0, "ε2": 24}, "interband_ε2": {"0.5 eV": 43, "0.75 eV": 30, "1 eV": 24, "1.25 eV": 25, "1.5 eV": 25, "2 eV": 24, "3 eV": 19, "5 eV": 7.3}, "colour_CIELAB": {"L*": 79, "a*": -1, "b*": -1, "C*": 1}, "sunlight_absorbed_by_an_opaque_piece_percent": 45, "daylight_through_a_10_nm_film_percent": 18, "width_of_hyperbolic_range_eV": 0.0, "absorption_of_a_small_sphere_in_water_um2_per_um3": {"400 to 700 nm": 11, "700 to 1350 nm": 4.4}, "mean_interband_ε2_from_800_to_2500_nm": 28}, "ground_state": {"method": "r²SCAN", "program": "dft", "energy_above_hull_meV_per_atom": 51, "magnetic_order": "none"}, "notes_on_the_results": {"notes": ["The free electrons' plasma energy is 2.98 eV (3.4 at 4° from c, 2.8 along b and 2.7 nearly perpendicular to the bc plane). The plasmon is given for light polarised in the direction in which the crystal conducts best. That polarisation's ε₁ first rises through zero at 0.74 eV, but with an ε₂ of 32 that is too damped to count as a plasmon. The lowest zero that is sharp, or has little loss, is the plasmon at 13.84 eV.", "For light polarised in the direction in which the crystal conducts best, the ε₂ of the transitions between bands is already over 1 at 0.3 eV, the lowest energy that is looked at, so no onset is given. A clear window, in which it stays under 1 just above the plasmon, is looked for only where the plasmon lies under 5 eV.", "At 633 nm, depending on the polarisation, the reflectance runs from 50 to 57%, a contrast of 7 points.", "The absorption of a small sphere of it in water has no strong, clear peak between 0.5 and 5 eV, but rises to 72 μm² per μm³ by 5 eV. The sphere's plasmon needs ε₁ near −3.5 and a small ε₂.", "From 2.37 eV to 3.00 eV, ε₁ is negative for one polarisation and positive for another, and that is the widest of several such stretches. But to count as hyperbolic it has to be larger in size than ε₂ in both, and no such range is 0.05 eV wide. Within that stretch it comes nearest at 2.55 eV, where ε is −3.3 + 23i at 28° from a and 3.5 + 24i along b."]}, "run_times": {"this_property": ["r²SCAN single point with independent-particle optics (9 atoms, 300 k-points, 128 bands, k·p interpolation between the k-points): 41 s on 16 vCPUs (AMD EPYC)."]}}